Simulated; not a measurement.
{"formula": "Sb2Te5", "space_group": "C2/m", "property": "surface energy and band edges", "of": {"face": "(0 0 1)", "termination": "Te, with Sb at 1.87 Å beneath it as cut"}, "method": {"name": "r²SCAN+rVV10 on a slab", "program": "dft"}, "notes": ["The cut isn't flat, but goes round some atoms.", "The cut breaks only long contacts, 6.3 Sb–Te (3.46 Å) per nm², for the two new faces together.", "The slab is bare and stoichiometric. A learned potential (PET-OMat) chose its cut and starting positions, from which r²SCAN+rVV10 relaxed it.", "The values leave out spin–orbit coupling.", "The remaining notes are on the crystal's structure and ground state.", "Without spin–orbit coupling, a narrow gap in r²SCAN+rVV10 of a compound of Sb, Te, Hg or Tl can be too wide as well as too narrow.", "With spin–orbit coupling a gap in r²SCAN+rVV10 is usually too narrow, so it needn't be nearer the real one than the gap without."], "caution": "Some of these results are doubtful; see the notes after them.", "structure": {"cell": {"a": 15.301, "b": 4.145, "c": 9.238, "beta": 110.61}, "sites": [["Sb", "4i", 0.3756, 0, 0.6731], ["Te", "2a", 0, 0, 0], ["Te", "4i", 0.1339, 0, 0.5429], ["Te", "4i", 0.4239, 0, 0.1633]], "relaxed_in": "r²SCAN+rVV10", "starting_structure": "a calculated one from the Open Quantum Materials Database", "slab": {"atoms": 14, "thickness_A": 17.3, "surface_cell": {"a": 4.15, "b": 7.93, "gamma": 105.2}}}, "values": {"surface_energy_J_per_m2": null, "ionisation_energy_eV": null, "electron_affinity_eV": null}, "ground_state": {"method": "r²SCAN+rVV10", "program": "dft", "energy_above_hull_meV_per_atom": 109, "magnetic_order": "none"}, "notes_on_the_results": {"notes": ["More than 3.5 Å below the face, neighbouring atoms move 0.6 Å against each other as the slab relaxes, so it may no longer be a piece of this crystal. So its figures are unreliable, and none is given as a value."], "on_the_method": {"known_error": "None applies, since it gives no value."}}, "run_times": {"this_property": ["The learned potential PET-OMat, first guess at the structure, which DFT may not use (7 atoms): 9 s on 4 vCPUs (AMD EPYC).", "The learned potential PET-OMat, screening and relaxations of candidate slabs, 3 runs (at most 128 atoms): from 23 s (1 face) to 3.5 min (16 faces) on 16 vCPUs (AMD EPYC), summing to 4.4 min.", "r²SCAN+rVV10 relaxation in a fixed cell, 4 runs (18 k-points, cell with vacuum): from 20 s (21 atoms, 2 steps) to 80 s (14 atoms, 19 steps) on 16 vCPUs (AMD EPYC), summing to 2.8 min.", "r²SCAN+rVV10 single point, 5 runs: from 19 s (7 atoms, 105 k-points) to 35 s (14 atoms, 21 k-points, cell with vacuum) on 4 vCPUs (AMD EPYC), summing to 2.0 min.", "r²SCAN+rVV10 single point, 3 runs (cell with vacuum): from 13 s (14 atoms, 28 k-points) to 18 s (21 atoms, 21 k-points) on 16 vCPUs (AMD EPYC), summing to 46 s.", "r²SCAN+rVV10 single point with band energies (21 atoms, 21 k-points, bands at 24 k-points, cell with vacuum): 33 s on 16 vCPUs (AMD EPYC).", "r²SCAN+rVV10 single point with band energies, 2 runs (7 atoms, bands at 1 k-point): 10 s (80 k-points) and 11 s (60 k-points) on 4 vCPUs (AMD EPYC).", "HSE06 single point with band energies (7 atoms, 60 k-points, bands at 5 k-points): 21 s on 16 vCPUs (AMD EPYC).", "HSE06 single point (14 atoms, 8 k-points, cell with vacuum): 35 s on 16 vCPUs (AMD EPYC).", "Together these used 2.7 vCPU-hours.", "These runs were for 3 cuts of its faces together."]}}